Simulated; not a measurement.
{"formula": "CaFe3(CO3)4", "space_group": "R3", "property": "a calculation that gave no result", "of": {"calculation": "piezoelectricity"}, "method": {"name": "piezoelectricity, for the crystal as relaxed in r²SCAN+U (U = 2.5 eV on Fe)", "program": "dft"}, "notes": ["Perturbation theory here doesn't take r²SCAN+U with spin. So this calculation moves atoms for the vibrations and the Born charges, and takes the electronic permittivity from HSE06, or failing that from PBEsol. It also repeats the whole in PBEsol, for comparison.", "The remaining notes are on the crystal's structure and ground state.", "In our tests on oxides, the gap in r²SCAN with a U missed measured ones by 0.5 eV on average, and was about as often too wide as too narrow.", "r²SCAN+U can choose the wrong magnetic order, or give one to a crystal that really has none.", "With a U, an order of the d orbitals can distort a crystal far more than it really does."], "caution": "The crystal's structure or ground state is in some doubt; see the notes after the results.", "structure": {"cell": {"a": 9.598, "c": 7.982}, "sites": [["Ca", "3a", 0, 0, 0], ["Fe", "9b", 0.0066, 0.5422, 0.0175], ["C", "3a", 0, 0, 0.519], ["C", "9b", 0.1264, 0.3337, 0.8533], ["O", "9b", 0.0151, 0.6, 0.5403], ["O", "9b", 0.1288, 0.4531, 0.4991], ["O", "9b", 0.1346, 0.1331, 0.5192], ["O", "9b", 0.1405, 0.4733, 0.8568]], "relaxed_in": "r²SCAN+U (U = 2.5 eV on Fe)", "starting_structure": "a calculated one from the Alexandria database"}, "ground_state": {"method": "r²SCAN+U", "program": "dft", "energy_above_hull_meV_per_atom": 18, "magnetic_order": "antiferromagnetic"}, "notes_on_the_results": {"notes": ["Under a small strain the magnetic atoms' orbitals changed their filling, so the response couldn't be followed.", "The remaining notes are on the crystal's structure and ground state.", "The crystal's relaxation began in space group R32 with 20 atoms in the primitive cell, and didn't keep that symmetry."]}, "run_times": {"this_calculation": ["r²SCAN+U finite-difference Γ-point phonons with their ground state (40 atoms, 24 k-points, spin-polarised): 95 min on 16 vCPUs (AMD EPYC).", "r²SCAN+U single point with Berry-phase polarisation, 123 runs (40 atoms, spin-polarised): from 33 s to 2.9 min (both of those: 36 k-points) on 16 vCPUs, summing to 2.9 h.", "HSE06 single point (40 atoms, 8 k-points, spin-polarised): 33 min on 16 vCPUs (AMD EPYC).", "HSE06 DFPT permittivity and Born charges with their ground state, with its SCF unconverged (40 atoms, 8 k-points, spin-polarised): 2.1 min on 32 vCPUs (AMD EPYC).", "HSE06 DFPT permittivity and Born charges with their ground state (40 atoms, 8 k-points, spin-polarised): 65 min on 32 vCPUs (AMD EPYC).", "Together these used 117 vCPU-hours."]}}